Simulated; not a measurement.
{"defect": "a dangling bond on As, backed by one Al, one Ga and one In", "passivant": "SH", "place": "1.1 Å into the In₀.₅Ga₀.₅As from interface 1, the upper As-terminated (001) face of In₀.₅Ga₀.₅As under Al₂O₃", "stack": "Al₂O₃ on As-terminated In₀.₅Ga₀.₅As(001)", "series": ["one dangling bond's passivants (at H106, a dangling bond on As, backed by one Al, one Ga and one In) in a stack of Al₂O₃ on As-terminated In₀.₅Ga₀.₅As(001), by the passivant", "SH on the dangling bonds in a stack of Al₂O₃ on As-terminated In₀.₅Ga₀.₅As(001)"], "model": "The clean cell has 247 atoms and is 11.8 × 11.7 Å in the plane. It repeats 20 Å of In₀.₅Ga₀.₅As and 12 Å of amorphous Al₂O₃, with no vacuum. The cell is a periodic stack of 20 Å of In₀.₅Ga₀.₅As(001), at its own r²SCAN lattice in the plane, and 12 Å of amorphous Al₂O₃, of about 3.2 g/cm³. The alloy is ordered, with In and Ga in alternate planes that are normal to the interface. The channel's two faces have 13 As–Al and 4 As–H bonds, and 4 As–As between their own atoms. The film has just enough oxygen to close every shell. The learned potentials NEP89 and PET-MAD melted the film and cooled it over about 110 ps, with restraints that kept the faces' chosen bonds, the layers and a small dipole, and kept it from crystallising. It was chosen from several such quenches for a clean gap and a weak field in the channel, in r²SCAN. r²SCAN made and undid 12 defects in it, to let it settle, and relaxed its atoms and its period. A real interface has many local structures, and this is only one model. Its faces' As was allowed to bond to the film's metal but not to O, which sets a large dipole. Seven As atoms there are threefold. In HSE06 the film's bands, and probably its defects' levels with them, lie 1.7 eV lower against the channel than on a cation-terminated (001) face, and the barrier for electrons is 1.1 eV in place of 2.8. Measured barriers are nearer the latter.", "method": "Plane-wave PAW DFT in our DFT code, with waves that fade out about a cutoff of 510 eV and end at 561, the one k-point (¼, ¼, ¼) and 0.01 eV of Gaussian smearing. The meta-GGA r²SCAN and the screened hybrid HSE06 each relaxed all the atoms, at a fixed lattice. The learned potential PET-MAD, which knows no charge, relaxed 10 starts of the bare defect and 52 with the passivant, and proposed their forms. Rough neutral single points, and then the relaxed states' orbitals, suggested which charges could be stable with the Fermi level between about -1.6 and 1.4 eV on HSE06's scale below. No charge past ±4 was tried, nor past ±2 in a cell that differs from the clean one only by an O atom or an added H. r²SCAN relaxed the likeliest forms, and any that were built by rule, with the charge +1, 0 or −1 when bare and 0 with the passivant. In each charge that the passivated one held, it also relaxed any new form among the lowest two that another learned potential found from those forms and 32 or more distortions. For the passivated defect that search had two rounds, whose starts and forms are counted together, repeats included. The second had more and other distortions, and handed up to twice as many forms to r²SCAN. HSE06 relaxed the lowest of them, and further starts. Each charge's lowest state was then solved again with a free spin and a search for lower electronic states. A charge counts only if it stays at the defect, and its periodic images are removed by this study's own solution of Komsa and Pasquarello's model for layered dielectrics. The single points are only of the charges that HSE06 holds. So small a cell can't show a shallow level. A layer's band edges are calculated apart, in the same functional on a k-mesh, and lined up by the potential at its inner atoms. They are the bulk material's, and lack a thin layer's confinement, though a monolayer's are those of the lone sheet. A crystal's have r²SCAN's shift from spin–orbit coupling, which nothing else has, and a glass's lie in the tails of its bands. No energy has vibrations or temperature.", "known_errors": "Against 10 measured activation energies of H₂'s reaction with dangling bonds and of the H's loss, with zero-point terms, HSE06 was 0.35 eV off on average (16% of their size). That missed our marks, but beat predicting no change between like cases. The others' mean misses were: HISS 0.36 eV (17%), r²SCAN 0.39 eV (18%). At the Si and Ge of a channel, its barriers counted from H₂ in the gas were on average 0.33 eV too low (21%), and its energies to free an H atom 0.48 eV too high (18%). Some of the measured barriers count from H₂ dissolved in the oxide, which could move that first error by 0.1 eV (6%) either way. Those are all in Si, SiGe, SiC or SiO₂, and no other material's, passivant's or step's energy was checked. r²SCAN's anharmonic X–H stretches were on average 2.6% from 12 measured ones, some of them on free surfaces. That failed our check, as it did no better between like cases than predicting no change. Against 10 measured levels of dangling bonds at Si and SiC under SiO₂, HSE06 was 0.58 eV off on average (28% of the gap). That failed our check, as it did no better between like cases than predicting no change. On Si its +1/0 levels were on average 0.31 eV too low (28%), and its 0/−1 levels 0.13 eV too high (12%). On SiC those of a C adatom over a second-layer C, which may not be the measured centre, were 2.01 eV too high (62%). Against 46 measured levels of main-group defects in bulk crystals, placed in the middle of such stacks' channels, HSE06 gave a value for 43, and was 0.13 eV off on average (7% of the gap). That missed our marks, but beat predicting no change between like cases. Against 24 measured levels of transition metals placed likewise, HSE06 was 0.18 eV off on average (13% of the gap). That passed our check. Against 9 measured levels in insulators, which are less surely assigned, HSE06 gave a value for 7, and was 0.54 eV off on average (8% of the insulator's calculated gap), mostly too low. That missed our marks, but beat predicting no change between like cases. Against 36 measured valence offsets at insulators, HSE06 was 0.73 eV off on average (36% of their size), mostly too low. That missed our marks, but beat predicting no change between like cases. HSE06's isotropic hyperfine couplings were a median of 22% from 9 measured ones. That missed our marks, but beat predicting no change between like cases. This stack's HSE06 barrier for holes from In₀.₅Ga₀.₅As into amorphous Al₂O₃, as a mean over its interfaces, is 1.17 eV (44%) over one laboratory's measurement. This stack's HSE06 barrier for electrons from the valence edge of In₀.₅Ga₀.₅As into amorphous Al₂O₃, as a mean over its interfaces, is 1.76 eV (52%) under the median of 2 laboratories' measurements. A 4×4 k-mesh moved r²SCAN's formation energies of seven defects by up to 0.03 eV (about 1%) in a stack on Si that is 12 Å wide, and a Si vacancy's by 0.18 eV (about 5%) in one of 11 Å. The search for forms had one round unless the method says two, and it can miss a lower one, above all in a glass. After one round, a harder search put some charge over 0.1 eV lower in r²SCAN in 18 of 70 random defects, by 0.55 eV on average (19% of those formation energies) and up to 1.3. After two, a third round did so in 8 of 50 others, by 0.47 eV on average (23% of those formation energies) and up to 1.0. A state with fewer than two unpaired electrons had our DFT code's light search for lower electronic states, and its standard one lowered none of 180 such states. In 139 defects, VASP's r²SCAN levels on the same structures differed by 0.02 eV on average (0.8% of the first layer's HSE06 gap). In 73 cases drawn at random, a wider search from another seed found a passivated form over 0.1 eV lower in r²SCAN for 21, by up to 3.44 eV (74% of its binding energy). In 69 cases, VASP's r²SCAN binding energy on the same structures differed by 0.03 eV on average (0.5%).", "notes": ["The stack was built round an H atom at this site, so a larger passivant may have less room than one that was there as the insulator grew.", "In each charge the search preferred forms in which the passivant stays as a cap on that atom. One with other bonds can be lower.", "In HSE06's charge 0 the passivant has left the defect's own atoms, and bonds to Al225.", "Where a charge has rebonded, that goes into its binding and reaction energies too.", "Bare: At a level outside the gap of In₀.₅Ga₀.₅As, one of the two charges would in time give its carrier to those bands. It stays at the defect here, since this thin cell's gap is wider or its own atoms hold it.", "With the passivant: In HSE06's charge 0 every held start rebonded, so that the defect left the site at which it was made, or spread into the glass.", "With the passivant: No other charge was run, as no form had an orbital at the defect that could take one in that range. This cell can't show a shallow level."], "conventions": "Edges, levels and orbitals count from each functional's own valence edge of In₀.₅Ga₀.₅As, where that layer comes nearest to the bare defect. A built-in field makes that edge vary with depth, which moves any energy that changes the charge. A binding energy is what it takes to remove the passivant, and a reaction energy is negative where passivation gives energy off. A solid element has its r²SCAN structure, a dense k-mesh, and no spin unless it's Cr, Mn, Fe, Co or Ni. An energy at an edge or at mid-gap has the Fermi level there in In₀.₅Ga₀.₅As, and each defect in its lowest held charge. Atoms keep their numbers in the clean stack, added ones follow those, and z runs across the layers. Each near atom is at its periodic image nearest the defect, so a bond may cross the cell's edge. An IAO charge is an atom's charge in our DFT code's intrinsic atomic orbitals.", "band_edges_eV": {"HSE06": {"In₀.₅Ga₀.₅As": {"valence": 0.0, "conduction": 0.52}, "amorphous Al₂O₃": {"valence": -4.07, "conduction": 1.37}}, "HISS": {"In₀.₅Ga₀.₅As": {"valence": 0.0, "conduction": 0.84}, "amorphous Al₂O₃": {"valence": -4.67, "conduction": 1.84}}, "TASK": {"In₀.₅Ga₀.₅As": {"valence": 0.0, "conduction": 0.83}, "amorphous Al₂O₃": {"valence": -3.77, "conduction": 2.35}}, "r²SCAN": {"In₀.₅Ga₀.₅As": {"valence": 0.0, "conduction": 0.19}, "amorphous Al₂O₃": {"valence": -3.41, "conduction": 0.96}}, "G₀W₀ from HSE06, in the bulk crystal, on HSE06's scale, with no like correction to the defect's levels": {"known_error": "G₀W₀'s edges aren't shown to be better than the hybrids'. It has no vertex terms or vibrations, its gap of Si is 1.41 eV, or 26% over the 1.12 measured at room temperature, and a start from r²SCAN made seven crystals' gaps 6 to 15% narrower.", "In₀.₅Ga₀.₅As": {"valence": -0.53, "conduction": 0.14}}}, "binding_energy_eV": {"against a free SH radical": {"with both in charge 0": {"HSE06": 2.3, "HISS": 2.33, "r²SCAN": 2.4}, "at the valence edge": {"HSE06": 1.74, "HISS": 1.66, "r²SCAN": 2.12}, "at mid-gap": {"HSE06": 2.0, "HISS": 2.08, "r²SCAN": 2.22}, "at the conduction edge": {"HSE06": 2.26, "HISS": 2.27, "r²SCAN": 2.31}}}, "reaction_energy_at_mid-gap_eV": {"exchanging atoms with orthorhombic S₈ and H₂ molecules": {"HSE06": -0.65, "HISS": -0.84, "r²SCAN": -0.78}, "from H₂S, giving off 1/2 H₂": {"HSE06": -0.23, "HISS": -0.34, "r²SCAN": -0.49}}, "effect on the gap of In₀.₅Ga₀.₅As": {"bare, it has the charge +1 across the gap, as a fixed charge or an ionised donor; with the passivant, it is neutral across the gap": ["HSE06", "r²SCAN"], "bare, it has a deep level in the gap; with the passivant, it is neutral across the gap": ["HISS"]}, "lowest_held_charges_as_the_Fermi_level_rises_through_that_gap": {"bare": {"HSE06": ["+1"], "HISS": ["+1", "0", "−1"], "TASK": ["+1", "−1"], "r²SCAN": ["+1"]}, "passivated": {"HSE06": ["0"], "HISS": ["0"], "r²SCAN": ["0"]}}, "charge_transition_levels_eV": {"bare": {"+1/0": {"HSE06": 0.56, "HISS": 0.68, "TASK": 0.44, "r²SCAN": 0.28}, "0/−1": {"HSE06": 0.62, "HISS": 0.77, "TASK": 0.41, "r²SCAN": 0.41}}, "passivated": "No deep level was found."}, "agreement_of_the_functionals": {"spread_of_the_binding_energy_at_mid-gap": "0.22 eV, or 11% of HSE06's binding energy", "all_give_the_reaction_with_the_elements_one_sign": true, "all_give_one_effect_on_the_gap": false}, "bare_at_mid-gap_in_HSE06": [{"charge": "+1", "net_spin_moment_mu_B": 0, "atoms": [{"atom": "As101", "bonds_angstrom": {"Al236": 2.502, "Ga94": 2.529, "As98": 2.541, "In93": 2.727}, "bond_angles_degrees": [100.6, 106.5, 107.2, 109.4, 110.6, 121.7], "iao_charge": -0.1, "iao_charge_in_the_clean_stack": -0.12}, {"atom": "Al184", "bonds_angstrom": {"O215": 1.718, "O187": 1.739, "O172": 1.779, "O221": 1.833}, "bond_angles_degrees": [86.6, 90.8, 97.4, 110.4, 128.7, 131.5], "iao_charge": 1.37, "iao_charge_in_the_clean_stack": 1.35}, {"atom": "O214", "bonds_angstrom": {"Al179": 1.794, "Al135": 1.822, "Al113": 1.928}, "bond_angles_degrees": [103.3, 114.1, 121.2], "iao_charge": -0.89, "iao_charge_in_the_clean_stack": -0.86}], "new_bonds_angstrom": {"As98–As101": 2.54}, "broken_bonds_angstrom": {"Al184–O214": 2.52}, "largest_move_of_a_host_atom_angstrom": {"within 5 Å": 0.9, "beyond": 0.21}, "included_correction_for_periodic_images_eV": 0.05}], "passivated_in_HSE06": [{"charge": "0", "net_spin_moment_mu_B": 0, "atoms": [{"atom": "S248", "bonds_angstrom": {"H249": 1.343, "Al225": 2.32}, "bond_angles_degrees": [94.2], "iao_charge": -0.26}, {"atom": "H249", "bonds_angstrom": {"S248": 1.343}, "iao_charge": 0.11}, {"atom": "As101", "bonds_angstrom": {"Al236": 2.519, "Ga94": 2.546, "As98": 2.554, "In93": 2.777}, "bond_angles_degrees": [100.2, 104.0, 106.7, 109.4, 113.2, 122.6], "iao_charge": -0.08, "iao_charge_in_the_clean_stack": -0.12}, {"atom": "Al155", "bonds_angstrom": {"O226": 1.791, "O174": 1.818, "O243": 1.843, "O247": 1.865, "O139": 2.011}, "iao_charge": 1.33, "iao_charge_in_the_clean_stack": 1.34}, {"atom": "O164", "bonds_angstrom": {"Al192": 1.68, "Al235": 1.691}, "bond_angles_degrees": [122.5], "iao_charge": -0.95, "iao_charge_in_the_clean_stack": -0.92}, {"atom": "Al184", "bonds_angstrom": {"O215": 1.716, "O187": 1.759, "O172": 1.772, "O221": 1.793}, "bond_angles_degrees": [89.8, 90.5, 98.7, 116.9, 125.6, 129.2], "iao_charge": 1.39, "iao_charge_in_the_clean_stack": 1.35}, {"atom": "O214", "bonds_angstrom": {"Al179": 1.782, "Al135": 1.8, "Al113": 1.885}, "bond_angles_degrees": [106.8, 117.1, 124.4], "iao_charge": -0.9, "iao_charge_in_the_clean_stack": -0.86}], "new_bonds_angstrom": {"As98–As101": 2.55, "O110–Al122": 2.26, "O139–Al158": 2.15, "Al155–O247": 1.87, "Al166–O209": 2.02, "Al225–S248": 2.32, "S248–H249": 1.34}, "broken_bonds_angstrom": {"Al155–O164": 3.25, "Al184–O214": 2.87}, "largest_move_of_a_host_atom_angstrom": {"within 5 Å": 1.12, "beyond": 0.57}, "included_correction_for_periodic_images_eV": -0.02, "near_atoms_angstrom": {"H249": [-0.11, -1.15, -0.1], "S248": [1.05, -0.59, 0.31], "As101": [-0.94, 1.74, -0.21], "In93": [-1.96, -0.38, -1.68], "Al236": [-0.13, 1.48, 2.16], "Al225": [0.87, -1.39, 2.48], "O220": [-0.32, -0.1, 2.98], "Ga94": [1.06, 2.73, -1.44], "O145": [-0.6, -2.43, 2.27], "Al117": [-1.8, -1.2, 2.76], "As87": [-0.1, -1.67, -3.09], "O116": [1.54, 2.09, 2.46], "As100": [-2.8, -2.37, -0.17], "O247": [2.47, -0.58, 2.8], "Ga96": [1.31, -3.18, -1.7], "As104": [3.17, -2.5, -0.11], "O148": [-1.5, 2.45, 2.86], "As103": [-0.86, -3.97, -0.45], "Al223": [2.99, 1.05, 2.62], "As98": [-2.85, 3.42, -0.44], "In89": [4.27, -0.48, -1.46], "Al179": [-3.07, 1.59, 2.99], "O243": [1.41, -2.24, 4.05], "Al155": [2.27, -0.73, 4.65], "O139": [2.91, 1.16, 4.41], "O214": [-4.66, 2.14, 2.41], "Al135": [-4.38, 3.65, 1.46], "O226": [1.07, -0.35, 5.93], "O172": [-3.23, 2.39, 4.61], "Al113": [-5.92, 0.82, 1.95], "O174": [3.82, -1.0, 5.55], "Al235": [0.36, -1.69, 6.95], "Al184": [-4.79, 3.05, 5.13], "O164": [1.57, -2.87, 7.0], "Al192": [1.26, -4.5, 6.75], "O187": [5.6, 2.2, 5.61], "O215": [-5.52, 4.49, 4.53], "O221": [-4.24, 3.07, 6.83]}}], "hydrogen's_vibrations_in_r²SCAN": {"charge": "0", "stretches_with_only_that_bond's_atoms_moving_per_cm": [{"bond": "S248–H249", "length_angstrom": 1.344, "with_H": {"harmonic": 2602, "anharmonic_fundamental": 2468}, "with_D": {"harmonic": 1868, "anharmonic_fundamental": 1800}}]}, "run_times": ["r²SCAN relaxation in our DFT code, 8 runs (246 to 247 atoms): 162 to 549 s each on 16 vCPUs (AMD EPYC, Intel Xeon).", "search of the defect's forms with the learned potential PET-MAD, 3 runs (246 to 248 atoms): 183 to 394 s each on 16 vCPUs (AMD EPYC).", "r²SCAN single point with a search for lower states in our DFT code, 4 runs (246 to 247 atoms): 108 to 257 s each on 32 vCPUs (AMD EPYC).", "r²SCAN rough single points on the proposed forms in our DFT code, 5 runs (246 to 248 atoms): 69 to 210 s each on 16 vCPUs (AMD EPYC 9755, Intel Xeon, Intel Xeon 6975P-C).", "HSE06 relaxation in our DFT code (247 atoms): 280 s on 32 vCPUs (AMD EPYC).", "HSE06 single point with a search for lower states in our DFT code, 4 runs (246 to 247 atoms): 51 to 57 s each on one H200.", "HSE06 relaxation in our DFT code, 4 runs (246 atoms): 18 to 58 s each on one H200.", "HISS single point with a search for lower states in our DFT code, 4 runs (246 to 247 atoms): 69 to 85 s each on one H200.", "TASK single point with a search for lower states in our DFT code, 4 runs (246 to 247 atoms): 102 to 497 s each on 32 vCPUs (AMD EPYC, Intel Xeon).", "r²SCAN relaxation in our DFT code, 7 runs (247 to 248 atoms): 17 to 30 s each on one H100.", "relaxations with a learned potential, and not DFT, 2 runs (248 atoms): 6 to 14 s each on one shared H100.", "r²SCAN single point with a search for lower states in our DFT code (248 atoms): 19 s on one H100.", "HSE06 relaxation in our DFT code (248 atoms): 27 s on one H100.", "HSE06 single point with a search for lower states in our DFT code (248 atoms): 56 s on one H100.", "HISS single point with a search for lower states in our DFT code (248 atoms): 70 s on one H100.", "r²SCAN displacements of hydrogen in our DFT code (248 atoms): 621 s on 16 vCPUs (Intel Xeon 6975P-C)."]}